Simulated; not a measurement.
{"formula": "Fe2PaO4", "space_group": "C2/m", "property": "relaxed structure and formation energy", "method": {"name": "r²SCAN+U (U = 2.5 eV on Fe)", "program": "dft", "known_error": "On oxides and halides with a U in our tests, it missed measured formation enthalpies by 0.03 eV per atom and volumes by 1% on average."}, "notes": ["A learned potential took the relaxation's first steps, and DFT finished it. No distortion of lower symmetry was looked for, except any that an order of spins or orbitals brings, so the crystal may be unstable against one.", "The values with spin–orbit coupling rest on a further run, with no atom moved and the spins started along c. All the others leave it out. With Pa to Cm we haven't tested the coupling's effect on the formation energy against measurement, and it can differ much between functionals and between programs.", "The hull is built from a list of measured and predicted phases of these elements, in the same method. Most of those were relaxed by a learned potential and then loosely by DFT, which in a few left the potential's cell as it was.", "The energies of the metals with a U, and of O₂, F₂ and Cl₂, each have a shift that is fitted to measured formation enthalpies.", "A label such as O1 counts that element's sites, in the structure's order.", "The formation energy is relative to Fe's fitted energy, tetragonal Pa and O₂'s fitted energy.", "Our list of phases has no other structure of this formula, so none was compared.", "Few compounds of Pa have been made, so a missing competing phase is likelier than usual.", "Protactinium has no stable isotope, so this crystal is radioactive.", "Its two gaps alone don't show whether spin–orbit coupling has inverted the bands.", "r²SCAN+U can choose the wrong magnetic order, or give one to a crystal that really has none."], "caution": "Some of these results are doubtful; see the notes after them.", "structure": {"cell": {"a": 12.215, "b": 3.554, "c": 4.753, "beta": 108.36}, "sites": [["Fe", "4i", 0.2999, 0, 0.2978], ["Pa", "2a", 0, 0, 0], ["O", "4i", 0.1528, 0, 0.3774], ["O", "4i", 0.4343, 0, 0.176]], "relaxed_in": "r²SCAN+U (U = 2.5 eV on Fe)", "before_relaxation": {"source": "a calculated one from the Alexandria database", "space_group": "C2/m", "cell": {"a": 12.337, "b": 3.576, "c": 4.878, "beta": 109.11}, "sites": [["Fe", "4i", 0.3047, 0, 0.3162], ["Pa", "2a", 0, 0, 0], ["O", "4i", 0.1524, 0, 0.3811], ["O", "4i", 0.4341, 0, 0.1693]]}}, "values": {"formation_energy_eV_per_atom": -2.417, "energy_above_hull_meV_per_atom": 178, "band_gap_eV": 0.0, "states_at_fermi_level_per_eV_per_atom": 0.04, "unenhanced_sommerfeld_coefficient_mJ_per_K2_per_mol_of_atoms": 0.1, "density_g_per_cm3": 6.9, "volume_Å3_per_atom": 13.99, "magnetic_order": "ferromagnetic", "kind_of_order_is_decided_in_this_method": true, "net_moment_μB_per_formula_unit": 7.0, "formation_energy_with_spin_orbit_eV_per_atom": -2.432, "band_gap_with_spin_orbit_eV": 0.09, "dimensions_of_bonding": 3, "is_polar": false, "nearest_neighbours_Å": {"Fe–O": 1.91, "Pa–O": 2.14}, "neighbours": {"Fe": "4 O (1 at 1.91, 1 at 1.95 and 2 at 2.31 Å, the nearest two 174° apart) [FeO₄, with angles of 86, 98, 101 and 174°]", "Pa": "6 O (2 at 2.14 and 4 at 2.22 Å) [PaO₆ octahedron, angles 74 to 106°]", "O1": "3 Fe (1 at 1.95 and 2 at 2.31 Å) and 1 Pa at 2.14 Å", "O2": "1 Fe at 1.91 Å and 2 Pa at 2.22 Å"}, "shortest_distances_of_other_pairs_Å": {"Fe–Fe": 3.13, "Fe–Pa": 3.49, "Pa–Pa": 3.55}, "lowest_mixture_of_other_formulas": [{"formula": "Pa2O5", "space_group": "R-3m", "share_of_atoms": 0.5, "formation_energy_eV_per_atom": -3.954, "structure_is_from": "our own calculations"}, {"formula": "Fe3O4", "space_group": "Imma", "share_of_atoms": 0.375, "formation_energy_eV_per_atom": -1.65, "structure_is_from": "the Materials Project"}, {"formula": "Fe", "share_of_atoms": 0.125}], "energy_above_that_mixture_meV_per_atom": 178}, "notes_on_the_results": {"notes": ["The states at the Fermi level are averaged over about 0.1 eV. Its bands overlap so little that this average may be what gives it most of them, so they and the Sommerfeld coefficient are only rough.", "Through its 4 O, Fe shares edges with 2 Fe, and corners with 2 Fe (Fe–O–Fe 101°) and 5 Pa. Through its 6 O, Pa shares edges with 2 Pa, and corners with 10 Fe.", "The lowest calculated mixture of competing phases rests on the fitted energy of Fe, with which that metal's compounds are usually off by 0.1 eV for each of its atoms, and seldom by over 0.3. Alloys and other metal-rich compounds of Fe are left out in r²SCAN+U, and one of them might lower the mixture.", "Occupations of the d shells' natural orbitals, out of 1 for each spin, with U = 2.5 eV on Fe: Fe, majority 1.00 × 2, 0.99 × 2, 0.94 and minority 0.97, 0.27, 0.07, 0.05, 0.04.", "The electrons with a U may settle in several states, and this is the lowest that a search found in this cell.", "Any gap is under 0.05 eV, as the valence and conduction bands touch or nearly do. They are at most 0.01 eV apart. r²SCAN puts the filled 5f levels of protactinium too high and the empty ones too low, which can close a gap, and then makes its magnetic order unreliable.", "The crystal comes out as a metal with its U, which suits insulators: a U favours moments, and an order of charges or orbitals that would open a gap can be missed."]}, "run_times": {"relaxation_and_ground_state": ["The learned potential PET-OMat, first guess at the structure, which DFT may not use (7 atoms): 8 s on 4 vCPUs (Intel Xeon).", "r²SCAN+U single point, 17 runs: from 15 s (7 atoms, 64 k-points, spin-polarised, light settings) to 96 s (7 atoms, 432 k-points, spin-polarised) on 4 vCPUs (Intel Xeon), summing to 12 min.", "r²SCAN+U single point, 13 runs (spin-polarised): from 10 s (14 atoms, 120 k-points, light settings) to 2.0 min (28 atoms, 108 k-points) on 16 vCPUs (Intel Xeon), summing to 8.2 min.", "r²SCAN+U search for the lowest filling of the orbitals, 2 runs (7 atoms, 36 k-points, spin-polarised, light settings): 11 to 51 s each on 4 vCPUs (Intel Xeon).", "r²SCAN+U relaxation, 2 runs (spin-polarised): 2.0 min (14 atoms, 216 k-points, 7 steps) and 2.5 min (7 atoms, 432 k-points, 10 steps) on 16 vCPUs (Intel Xeon).", "r²SCAN+U single point with band energies, 5 runs (7 atoms, 432 k-points, spin-polarised): from 20 s (bands at 53 k-points) to 36 s (bands at 374 k-points) on 16 vCPUs (Intel Xeon), summing to 2.1 min.", "r²SCAN+U single point with density of states (7 atoms, 225 k-points, 1,800-point k-mesh for the density of states, spin-polarised): 25 s on 16 vCPUs (Intel Xeon).", "r²SCAN+U+SOC single point with density of states (7 atoms, 225 k-points, 1,800-point k-mesh for the density of states): 3.1 min on 16 vCPUs (Intel Xeon).", "r²SCAN+U+SOC single point with band energies, 2 runs (7 atoms, 225 k-points): 65 s (bands at 16 k-points) and 4.2 min (with a search for the band edges over many further k-points) on 16 vCPUs (Intel Xeon).", "Together these used 7.2 vCPU-hours."]}}